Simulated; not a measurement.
{"formula": "UBiSb", "space_group": "P4/nmm", "property": "band gap", "method": {"name": "HSE06, without phonons or spin–orbit coupling", "program": "dft", "known_error": "In our tests HSE06 closed several narrow gaps, of up to 0.3 eV, and an optical one of 0.75 eV. A zero can also be false where the real crystal has a lower symmetry."}, "notes": ["The run keeps the crystal's symmetry, so it could miss a gap that needs orbitals or charges to order.", "The remaining notes are on the crystal's structure and ground state.", "A partly filled 5f shell has several states in r²SCAN, and a calculation can end in one that is up to 0.1 eV per atom above the lowest, with another gap and another ranking of the magnetic orders. In our tests, r²SCAN's volumes for metals with moments on uranium ran from 4% too small to 7% too large.", "DFT can miss strong correlation in the 5f bands of uranium, so the real states at the Fermi level may be quite different.", "r²SCAN+rVV10 can give a metal moments that are too large, or that the real one lacks, and can choose the wrong order."], "caution": "The crystal's structure or ground state is in some doubt; see the notes after the results.", "values": {"band_gap_eV": 0.0}, "structure": {"origin_choice": 2, "cell": {"a": 4.417, "c": 8.979}, "sites": [["U", "2c", 0.25, 0.25, 0.2932], ["Bi", "2a", 0.75, 0.25, 0], ["Sb", "2c", 0.25, 0.25, 0.6439]], "relaxed_in": "r²SCAN+rVV10", "starting_structure": "a calculated one from the Materials Project"}, "ground_state": {"method": "r²SCAN+rVV10", "program": "dft", "energy_above_hull_meV_per_atom": 22, "band_gap_eV": 0.0, "band_gap_with_spin_orbit_eV": 0.0, "magnetic_order": "antiferromagnetic"}, "notes_on_the_results": {"notes": ["The remaining notes are on the crystal's structure and ground state.", "The ground state's moments on uranium are the spins alone, without the orbital moments that spin–orbit coupling brings. The real moments on uranium, and their order, may be quite different, and in many such metals they vanish.", "In its magnetic order, a distortion strains the crystal by up to 1.5% and shifts atoms by up to 0.03 Å, which is averaged out in the structure that is given."]}, "run_times": {"this_property": ["HSE06 single point with band energies (12 atoms, 48 k-points, bands at 13 k-points, spin-polarised): 28 min on 16 vCPUs (AMD EPYC).", "HSE06 single point with band energies (12 atoms, 48 k-points, bands at 13 k-points, spin-polarised): 28 min on 32 vCPUs (AMD EPYC).", "PBEsol+U single point, 3 runs (12 atoms, 8 k-points, spin-polarised): 19 to 33 s each on 4 vCPUs (AMD EPYC), summing to 74 s.", "PBEsol+U search for the lowest filling of the orbitals (12 atoms, 8 k-points, spin-polarised, light settings): 1.7 min on 4 vCPUs (AMD EPYC).", "HSE06 single point with band energies, with its SCF unconverged, 4 runs (12 atoms, 48 k-points, bands at 13 k-points, spin-polarised): 2.2 to 3.0 min each on 32 vCPUs (AMD EPYC), summing to 9.9 min.", "Together these used 28 vCPU-hours."]}}